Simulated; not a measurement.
{"formula": "RbAg2(CO3)2", "space_group": "P-1", "property": "relaxed structure and formation energy", "method": {"name": "r²SCAN", "program": "dft", "known_error": "On oxides and halides in our tests, it missed measured formation enthalpies by 0.07 eV per atom and volumes by 1% on average. Its competing phases and elements may have used any of our builds. Put on one zero, their energies agreed within 0.13 meV per atom in nine of ten, but about one magnetic run in fifty ended in another state."}, "notes": ["DFT took every step of the relaxation. No distortion of lower symmetry was looked for, except any that an order of spins or orbitals brings, so the crystal may be unstable against one.", "The hull is built from a list of measured and predicted phases of these elements, in the same method. Most of those were relaxed by a learned potential and then loosely by DFT, which in a few left the potential's cell as it was.", "In our tests the cohesive energies of 22 transition metals missed by 0.4 eV per atom on average, and a compound carries its elements' errors in proportion.", "The states at the Fermi level are averaged over about 0.1 eV.", "A label such as O1 counts that element's sites, in the structure's order.", "The formation energy is relative to bcc Rb, fcc Ag, graphite and O₂ molecules.", "Our list of phases has no other structure of this formula, so none was compared."], "caution": "Some of these results are doubtful; see the notes after them.", "values": {"formation_energy_eV_per_atom": -1.138, "energy_above_hull_meV_per_atom": 50, "cohesive_energy_eV_per_atom": 4.66, "band_gap_eV": 0.0, "states_at_fermi_level_per_eV_per_atom": 0.21, "unenhanced_sommerfeld_coefficient_mJ_per_K2_per_mol_of_atoms": 0.5, "density_g_per_cm3": 4.07, "volume_Å3_per_atom": 15.64, "magnetic_order": "none", "dimensions_of_bonding": 3, "is_polar": false, "nearest_neighbours_Å": {"C–O": 1.27, "Ag–O": 2.13, "Rb–O": 2.81}, "neighbours": {"Rb": "8 O (6 at 2.81 to 3.24 and 2 at 3.71 Å) and 2 Ag at 3.58 Å [2 more O at 3.82 Å]", "Ag": "5 O at 2.13 to 2.54 Å", "C": "3 O (2 at 1.27 and 1 at 1.30 Å)", "O1": "1 C at 1.27 Å, 1 Ag at 2.13 Å (C–O–Ag 131°) and 1 Rb at 2.81 Å", "O2": "1 C at 1.30 Å, 2 Ag at 2.23 and 2.32 Å and 1 Rb at 2.91 Å", "O3": "1 C at 1.27 Å, 2 Ag at 2.54 Å and 2 Rb at 3.24 and 3.71 Å"}, "shortest_distances_of_other_pairs_Å": {"Ag–C": 2.77, "Rb–C": 3.43, "Ag–Ag": 3.6}, "lowest_mixture_of_other_formulas": [{"formula": "Rb2Ag(CO3)2", "space_group": "C2/m", "share_of_atoms": 0.5, "formation_energy_eV_per_atom": -1.493, "structure_is_from": "Alexandria"}, {"formula": "Ag2CO3", "space_group": "P2_1/m", "share_of_atoms": 0.409, "formation_energy_eV_per_atom": -0.85, "structure_is_from": "the Materials Project"}, {"formula": "CO2", "space_group": "Pa-3", "share_of_atoms": 0.068, "formation_energy_eV_per_atom": -1.365, "structure_is_from": "the Materials Project"}, {"formula": "O2", "space_group": "C2/m", "share_of_atoms": 0.023, "formation_energy_eV_per_atom": -0.028, "structure_is_from": "the Materials Project"}], "energy_above_that_mixture_meV_per_atom": 50, "lower_form_from_a_second_start": {"space_group": "P-1", "cell": {"a": 7.936, "b": 5.286, "c": 4.697, "alpha": 115.5, "beta": 108.97, "gamma": 91.41}, "sites": [["Rb", "1a", 0, 0, 0], ["Ag", "2i", 0.431, 0.8222, 0.5724], ["C", "2i", 0.2841, 0.3642, 0.7707], ["O", "2i", 0.2053, 0.5492, 0.9183], ["O", "2i", 0.3808, 0.4188, 0.6163], ["O", "2i", 0.2685, 0.1142, 0.7558]]}}, "structure": {"cell": {"a": 5.626, "b": 5.856, "c": 6.209, "alpha": 115.72, "beta": 103.32, "gamma": 98.47}, "sites": [["Rb", "1a", 0, 0, 0], ["Ag", "2i", 0.2964, 0.6882, 0.434], ["C", "2i", 0.2621, 0.2721, 0.6881], ["O", "2i", 0.0658, 0.2986, 0.7547], ["O", "2i", 0.3091, 0.3467, 0.5287], ["O", "2i", 0.4175, 0.1699, 0.7738]], "relaxed_in": "r²SCAN", "before_relaxation": {"source": "a calculated one from the Alexandria database", "space_group": "P-1", "cell": {"a": 5.727, "b": 6.031, "c": 6.352, "alpha": 111.74, "beta": 103.6, "gamma": 99.17}, "sites": [["Rb", "1a", 0, 0, 0], ["Ag", "2i", 0.2996, 0.6948, 0.4514], ["C", "2i", 0.2543, 0.2557, 0.6683], ["O", "2i", 0.0617, 0.286, 0.7348], ["O", "2i", 0.3053, 0.3335, 0.5113], ["O", "2i", 0.4028, 0.1483, 0.7537]]}}, "notes_on_the_results": {"notes": ["Through its 5 O, Ag shares edges with 2 Ag and 1 C, and corners with 3 C. Through its 3 O, C shares an edge with 1 Ag, and corners with 3 Ag. That count leaves out Rb.", "Started from a learned potential's guess instead, DFT relaxes the crystal into another form, with space group P-1 and 15.00 Å³ per atom, which is 50 meV per atom lower, and which the energy above the hull doesn't count.", "Neighbours in that form: Rb has 10 O (4 at 2.88 to 2.89 and 6 at 3.27 to 3.52 Å) and 2 C at 3.22 Å [2 more C at 3.62 Å]. Ag has 4 O (3 at 2.11 to 2.27 and 1 at 2.68 Å) and 1 Ag at 2.58 Å [AgO₄, with angles of 77 to 171°; 2 more O at 3.11 to 3.15 Å]. C has 3 O (1 at 1.25, 1 at 1.29 and 1 at 1.32 Å) and 1 Rb at 3.22 Å. O1 has 1 C at 1.25 Å, 1 Ag at 2.68 Å and 2 Rb at 2.88 and 3.52 Å. O2 has 1 C at 1.32 Å, 2 Ag at 2.15 and 2.27 Å and 1 Rb at 3.30 Å. O3 has 1 C at 1.29 Å, 1 Ag at 2.11 Å (C–O–Ag 122°) and 2 Rb at 2.89 and 3.27 Å. The shortest Ag–C distance is 3.00 Å.", "The other values and the later notes are of the crystal, and not of that form.", "No lower state came from starting with parallel or opposed spins.", "Its Fermi level lies about 0.3 eV below a gap of about 2.5 eV, with 1 hole between them for every 11 atoms.", "By the formula's charges, there are holes on its Ag or its anions, which r²SCAN may spread too far. So the real crystal may have moments or a gap, as most other salts with such holes do in our calculations."]}, "run_times": {"relaxation_and_ground_state": ["The learned potential PET-MAD, first guess at the structure, which DFT may not use (11 atoms): 24 s on 4 vCPUs (AMD EPYC).", "r²SCAN single point, 8 runs (11 atoms): from 13 s (120 k-points, light settings) to 33 s (75 k-points, spin-polarised) on 4 vCPUs (Intel Xeon), summing to 2.4 min.", "r²SCAN single point, 28 runs: from 7 s to 43 s (both of those: 22 atoms, 60 k-points, spin-polarised, light settings) on 16 vCPUs, summing to 7.9 min.", "r²SCAN relaxation, 5 runs (11 atoms): from 10 s (100 k-points, 2 steps) to 1.7 min (280 k-points, 12 steps) on 16 vCPUs, summing to 2.8 min.", "r²SCAN single point with band energies (11 atoms, 294 k-points, bands at 634 k-points): 37 s on 16 vCPUs (Intel Xeon).", "Together these used 3.2 vCPU-hours."]}}